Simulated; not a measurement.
{"formula": "Sr3Al2TaO9", "space_group": "P-3m1", "property": "magnetic moments under pressure", "method": {"name": "r²SCAN, from cells of slightly less and more volume with the shape and atoms relaxed, at 0 K", "program": "dft", "known_error": "In our tests of r²SCAN on three strongly magnetic metals, the net moment's fall with pressure was within 12% of the measured one in two of them, but three times too small in YFe₂, and in 29 crystals whose d ln m/d ln V was 1 or more, another meta-GGA found no magnetic order in half, and typically differed by a factor of two in the rest."}, "notes": ["The values leave out spin–orbit coupling.", "The remaining notes are on the crystal's structure and ground state.", "r²SCAN can give a metal moments that are too large, or that the real one lacks, and can choose the wrong order."], "caution": "The crystal's structure or ground state is in some doubt; see the notes after the results.", "structure": {"cell": {"a": 5.453, "c": 6.727}, "sites": [["Sr", "1a", 0, 0, 0], ["Sr", "2d", "1/3", "2/3", 0.3227], ["Al", "2d", "1/3", "2/3", 0.8384], ["Ta", "1b", 0, 0, 0.5], ["O", "3e", 0.5, 0, 0], ["O", "6i", 0.1699, 0.8301, 0.6708]], "relaxed_in": "r²SCAN", "starting_structure": "a calculated one from the Alexandria database"}, "values": {"log_moment_slope_with_log_volume": 0.29, "hydrostatic_bulk_modulus_GPa": 179}, "ground_state": {"method": "r²SCAN", "program": "dft", "energy_above_hull_meV_per_atom": 37, "magnetic_order": "antiferromagnetic", "kind_of_order_is_decided_in_this_method": false}, "notes_on_the_results": {"notes": ["With 2% less and more volume (steps of 0.02 in ln V), and the shape and atoms relaxed, in the same magnetic order, the pressure changes by +3.74 and −3.43 GPa, which is a bulk modulus of 179 GPa. Each 1% of volume changes a by 0.33% and c by 0.33%.", "The integral of the spin density's size, which is 0.07 μB per atom, changes by −0.59% when squeezed and by +0.57% when stretched, so d ln m/d ln V is 0.29.", "The remaining notes are on the crystal's structure and ground state.", "The magnetic order is undecided, since the lowest states are too close to rank with confidence.", "The ground state's Fermi level lies about 0.3 eV below a gap of about 4.1 eV, with 2 holes between them for every 30 atoms. The crystal's carriers and moments are those of holes in its anions' p bands. A functional without exact exchange spreads such holes too far, and so can a hybrid on the same symmetric structure. A real crystal would probably trap them, on single anions or in bonds between two, and not be a magnetic metal."]}, "run_times": {"this_property": ["r²SCAN relaxation in a fixed cell, 5 runs (30 atoms, 243 k-points, spin-polarised): from 31 s (2 steps) to 71 s (4 steps) on 16 vCPUs (Intel Xeon), summing to 4.5 min."]}}